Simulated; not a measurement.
{"formula": "AsSBr", "space_group": "P2_1/c", "property": "refractive index and optical absorption", "method": {"name": "r²SCAN+rVV10 by independent particles, moved to HSE06's gap, without excitons, local fields, phonons or spin–orbit coupling", "program": "dft", "known_error": "In our tests on 54 crystals with direct gaps over 1.2 eV, it missed the refractive index measured below the gap by 3% on average, while Abbe numbers were about a quarter too high, and absorption near the edge was often only half the measured."}, "notes": ["Local fields would lower the index and the absorption most for light polarised perpendicular to its chains.", "The onsets share the error of HSE06's gap. In our tests on 150 semiconductors to which it gave 1 to 4 eV, HSE06 missed the measured gap by 0.3 eV on average, and was up to about 1 eV too narrow in ionic ones.", "Coordinates of k are in the reciprocal axes of the conventional cell.", "The remaining notes are on the crystal's structure and ground state.", "The gap in r²SCAN+rVV10 is typically 20 to 30% too narrow, by our tests."], "values": {"refractive_index_at_long_wavelengths": 2.51, "electronic_permittivity": 6.3, "refractive_index_at_589_nm": 2.69, "refractive_index_at_589_nm_by_polarisation": {"at 3° from a": 2.45, "along b": 2.79, "nearly perpendicular to the ab plane": 2.81}, "birefringence_at_long_wavelengths": 0.289, "birefringence_at_589_nm": 0.359, "abbe_number": 11, "onset_of_direct_absorption_at_1_per_μm_eV": 2.99, "onset_above_band_gap_eV": 0.22, "onset_of_direct_absorption_at_10_per_μm_eV": 3.59, "direct_absorption_at_589_nm_per_μm": 0, "efficiency_of_an_ideal_solar_cell_0.5_μm_thick_by_direct_absorption_percent": 4.4}, "structure": {"cell": {"a": 8.374, "b": 4.098, "c": 12.841, "beta": 134.98}, "sites": [["As", "4e", 0.0032, 0.1555, 0.3615], ["S", "4e", 0.2191, 0.0388, 0.3192], ["Br", "4e", 0.3052, 0.4824, 0.5789]], "relaxed_in": "r²SCAN+rVV10", "starting_structure": "a calculated one from the Open Quantum Materials Database"}, "ground_state": {"method": "r²SCAN+rVV10", "program": "dft", "energy_above_hull_meV_per_atom": 0, "magnetic_order": "none"}, "notes_on_the_results": {"notes": ["Every transition is moved up by 0.63 eV, which makes the least direct gap 2.92 eV, as in HSE06. The band gap in HSE06 is 2.77 eV, and without phonons nothing is absorbed between the two.", "The transition across r²SCAN+rVV10's least direct gap, at the zone-boundary point k = (0.5, 0, −1), is forbidden or nearly so: its Kane energy 2|p|²/m is under 0.01 eV. The first transition at that point whose mean Kane energy is 1 eV or more lies 1.11 eV higher.", "Some polarisation reaches 1 per μm at 2.97 eV, and at 3.23 eV all of them do, a spread of 0.26 eV. The first polarisation lies at 18° from c and the last nearly perpendicular to the bc plane, 63° apart.", "Up to 10 eV, the mean ε₂, smoothed by 0.1 eV, has peaks of 10 at 5.0 eV, 9.4 at 5.9 eV and 5.2 at 8.7 eV.", "Sunlight (AM1.5G) offers 3.3 mA/cm² above the band gap of 2.77 eV, of which a film 500 nm thick on a mirror, with no reflection at its front, absorbs 2.0 by direct transitions. With only the radiative loss of a perfect absorber with that gap, a film's efficiency would be 4.4%."]}, "run_times": {"this_property": ["HSE06 single point with band energies (12 atoms, 36 k-points, bands at 5 k-points): 16 s on 16 vCPUs (AMD EPYC).", "r²SCAN+rVV10 single point with independent-particle optics (12 atoms, 60 k-points, 30-point k-mesh for the optics, 113 bands, k·p interpolation between the k-points): 35 s on 4 vCPUs (AMD EPYC).", "r²SCAN+rVV10 single point with independent-particle optics (12 atoms, 60 k-points, 1 k-point for the optics, 22 empty bands): 22 s on 4 vCPUs (AMD EPYC).", "Together these used 8.1 vCPU-minutes."]}}